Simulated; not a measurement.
{"formula": "BiSbSe3", "space_group": "Pnma", "property": "point defect", "of": {"defect": "interstitial H"}, "method": {"name": "HSE06 supercell at one k-point, with the atoms held where r²SCAN+rVV10 left them after a search in PBEsol, and corrected for its size", "program": "VASP 6.6.1, with our DFT code for the band gap and the permittivities, and pydefect 0.10.1 for the correction", "known_error": "Hydrogen's levels were 0.09 eV from measured ones on average in eight semiconductors."}, "notes": ["Charges from +1 to −1 were calculated, in a supercell of 60 atoms whose images lie 11.6 Å apart. There, at one mean-value k-point, away from Γ, VASP relaxed eleven defect structures with PBEsol, and then, with r²SCAN+rVV10, the best at each charge that the defect held. A relaxation stops, often at its first step in the second functional, once it is predicted to gain under 4 meV more in the first or 8 meV in the second, and that gain is counted. One that runs out of steps may have up to 50 meV left. The size correction (after Kumagai and Oba) uses a static permittivity of 16 to 128 by axis.", "Only its likeliest places were calculated, so a lower one may have been missed. Only the nearest neighbours are listed, so longer bonds may be left out.", "The remaining notes are on the crystal's structure and ground state.", "The ground state's band edges weren't searched for again with spin–orbit coupling, so its gap with that may be too wide. The ground state's two gaps alone don't show whether spin–orbit coupling has inverted the bands.", "Without spin–orbit coupling, the gap in r²SCAN+rVV10 of a compound of Pb, Bi or Po can be far wider than the real one, as it is in PbTe and Bi₂Te₃.", "With spin–orbit coupling a gap in r²SCAN+rVV10 is usually too narrow, unless the bands are inverted, so it needn't be nearer the real one than the gap without."], "structure": {"cell": {"a": 11.902, "b": 4.065, "c": 11.578}, "sites": [["Bi", "4c", 0.0098, 0.25, 0.1671], ["Sb", "4c", 0.3517, 0.25, 0.9546], ["Se", "4c", 0.0543, 0.25, 0.6293], ["Se", "4c", 0.2105, 0.25, 0.3049], ["Se", "4c", 0.3728, 0.25, 0.5556]], "relaxed_in": "r²SCAN+rVV10", "starting_structure": "a calculated one from the Materials Project"}, "values": {"host_band_gap_eV": 1.34, "stable_charges": [1, -1], "transition_levels": [{"charges": "+1/-1", "above_valence_band_eV": 1.2, "below_conduction_band_eV": 0.14}]}, "ground_state": {"method": "r²SCAN+rVV10", "program": "our DFT code", "energy_above_hull_meV_per_atom": 5, "magnetic_order": "none"}, "notes_on_the_results": {"notes": ["VASP then ran HSE06 on two of the defect's structures and on the perfect cell, with the atoms held. Those are the states that were stable in r²SCAN or might become so, and the hybrid hasn't tested any other charge. The valence-band top is the perfect cell's highest level, moved by r²SCAN's step from its k-point to the true top, and the gap of 1.3 eV is HSE06's by our DFT code. These values leave out spin–orbit coupling, which narrows the ground state's gap by 0.29 eV.", "As the Fermi level rises through the gap, the defect's charge goes from +1 to −1. (+1/−1) lies 1.20 eV above the valence-band top and 0.14 eV below the conduction-band bottom. It takes more than one electron at once (negative U), and there the charge 0 lies 0.14 eV higher by a hydrogen-like estimate.", "Counting from the valence-band top, the study from r²SCAN+rVV10's energies, in the same gap, has (+1/−1) at 1.07 eV.", "At a charge of +1, it has 1 Se at 1.50 Å. At a charge of −1, it has 2 Bi at 1.94 to 2.31 Å."]}, "run_times": {"this_property": ["Our DFT code, r²SCAN single point (20 atoms, 20 k-points): 20 s on 4 vCPUs (Intel Xeon 6975P-C).", "Our DFT code, r²SCAN single point (20 atoms, 84 k-points): 15 s on 16 vCPUs (AMD EPYC).", "Our DFT code, r²SCAN single point with band energies, 3 runs (20 atoms, 20 k-points): from 13 s (bands at 22 k-points) to 21 s (bands at 54 k-points) on 16 vCPUs (AMD EPYC), summing to 50 s.", "Our DFT code, r²SCAN single point with band energies, 3 runs (20 atoms): from 18 s (20 k-points, bands at 10 k-points) to 28 s (32 k-points, bands at 4 k-points) on 4 vCPUs, summing to 72 s.", "Our DFT code, HSE06 single point with band energies (20 atoms, 32 k-points, bands at 3 k-points): 4.4 min on 32 vCPUs (AMD EPYC).", "Our DFT code, r²SCAN DFPT Γ-point phonons, permittivity and Born charges with their ground state (20 atoms, 40 k-points, further k-points of its own for the field's response): 49 min on 4 vCPUs (AMD EPYC 7R43).", "pydefect, finite-size charge corrections, 13 runs: 2 to 4 s each on 4 vCPUs (AMD EPYC), summing to 39 s.", "Its runs, timed or not, include those on the perfect crystal, and the semilocal search for the defect's structures."]}}